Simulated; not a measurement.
{"formula": "HgZnS2", "space_group": "P-4m2", "property": "point defect", "of": {"defect": "S on Zn's site"}, "method": {"name": "r²SCAN supercell at one k-point, searched from several starting structures in PBEsol, corrected for its size, and set against HSE06's band edges", "program": "VASP 6.6.1, with our DFT code for the band edges and the permittivity, and pydefect 0.10.1 for the correction"}, "notes": ["Charges from +4 to −2 were calculated, in a supercell of 48 atoms whose images lie 10.6 Å apart. There, at one mean-value k-point, away from Γ, VASP relaxed 27 defect structures with PBEsol, and then, with r²SCAN, the best at each charge that the defect held. A relaxation stops, often at its first step in the second functional, once it is predicted to gain under 4 meV more in the first or 8 meV in the second, and that gain is counted. One that runs out of steps may have up to 50 meV left. The size correction (after Kumagai and Oba) uses a static permittivity of 11.9 to 17.4 by axis."], "caution": "Some of these results are doubtful; see the notes after them.", "values": {"host_band_gap_eV": 1.54, "stable_charges": [2, 1, 0, -1, -2], "transition_levels": [{"charges": "+2/+1", "above_valence_band_eV": 0.16, "below_conduction_band_eV": 1.37}, {"charges": "+1/0", "above_valence_band_eV": 0.64, "below_conduction_band_eV": 0.9}, {"charges": "0/-1", "above_valence_band_eV": 1.43, "below_conduction_band_eV": 0.11}, {"charges": "-1/-2", "above_valence_band_eV": 1.45, "below_conduction_band_eV": 0.09}], "formation_energy_with_fermi_level_at_valence_band_top_eV": {"+2": 0.99, "+1": 1.16, "0": 1.8, "-1": 3.22, "-2": 4.67}, "formation_energy_with_fermi_level_in_mid_gap_eV": 1.8, "growth_for_these_energies": {"favours_the_defect": "most", "chemical_potentials_from_elements_at_0_K_eV": {"S": 0.0, "Zn": -1.96}, "in_equilibrium_with": ["the phases into which the crystal would decompose, in its place", "elemental S", "solid ZnS from the Materials Project"]}, "opposite_growth": {"chemical_potentials_from_elements_at_0_K_eV": {"S": -0.48, "Zn": -1.48}, "in_equilibrium_with": ["the phases into which the crystal would decompose, in its place", "elemental Hg", "solid HgS from the Materials Project", "solid ZnS from the Materials Project"], "adds_to_formation_energy_eV": 0.96}, "unpaired_electrons": {"+2": 0, "+1": 1, "0": 0, "-1": 1, "-2": 0}, "capture_of_a_carrier": {"charge_before": 1, "captures": "electron", "zero_phonon_line_eV": 0.9, "relaxation_energy_eV": 0.4, "mean_phonon_energy_meV": 22, "huang_rhys_factor": null, "classical_barrier_to_nonradiative_capture_eV": 0.15, "emission_peak_if_radiative_eV": 0.5, "emission_width_at_300_K_eV": 0.35}}, "structure": {"cell": {"a": 3.963, "c": 5.744}, "sites": [["Hg", "1a", 0, 0, 0], ["Zn", "1c", 0.5, 0.5, 0.5], ["S", "2g", 0, 0.5, 0.28]], "relaxed_in": "r²SCAN", "starting_structure": "a calculated one from the Open Quantum Materials Database"}, "ground_state": {"method": "r²SCAN", "program": "our DFT code", "energy_above_hull_meV_per_atom": 34, "magnetic_order": "none"}, "notes_on_the_results": {"notes": ["Aligned by the mean electrostatic potential, HSE06's valence-band top lies 0.38 eV below r²SCAN's, and its conduction-band bottom 0.24 eV above r²SCAN's, whose gap is 0.91 eV with the supercell's settings. These values leave out spin–orbit coupling, which narrows the ground state's gap by 0.02 eV. Unless it is said below, a deep level stays put while those edges move, so its depth changes by that edge's shift.", "At a charge of +2, it has 2 S at 2.03 Å, where Zn had 4 S at 2.35 Å (of which 2 S are now 2.68 to 2.86 Å away), and lies 0.4 Å off the site. At a charge of +1, with one unpaired electron and 53% of the atoms' spin on two S, it has 2 S at 2.06 Å, where Zn had 4 S at 2.35 Å (of which 2 S are now 2.92 to 2.95 Å away), and lies 0.6 Å off the site. At a charge of 0, it has 2 S at 2.10 to 2.20 Å, where Zn had 4 S at 2.35 Å (of which 2 S are now 2.77 to 3.25 Å away), and lies 0.9 Å off the site. At a charge of −1, with one unpaired electron and 52% of the atoms' spin on one S, it has 1 S at 2.04 Å, where Zn had 4 S at 2.35 Å (of which 3 S are now 2.96 to 3.43 Å away), and lies 1.6 Å off the site, and one S atom has moved 1.0 Å away from the defect's site. At a charge of −2, it has 1 S at 2.13 Å and 1 Hg at 2.54 Å, where Zn had 4 S at 2.35 Å (of which 3 S are now 3.04 to 3.51 Å away), and lies 1.9 Å off the site, and one S atom has moved 1.4 Å away from the defect's site.", "These energies put the crystal 34 meV per atom above its competing phases of other formulas, so it is taken as level with them, which narrows the chemical potentials' range or fixes them.", "At a charge of +1 the defect can capture an electron from the conduction-band bottom, which frees 0.90 eV. The atoms then move, by 16.1 amu^½ Å in mass-weighted distance, and give 0.40 eV to phonons, so the emission peaks at 0.50 eV. Of that relaxation, 0.14 eV is the correction for the cell's size, mostly for the ions' polarisation beyond it. The motion and its forces are only those within the cell. By the forces that set off that motion, the phonons' mean energy is 22 meV, and so the Huang–Rhys factor is 18. That makes the band 0.22 eV wide at half its height in the cold, and 0.35 eV at 300 K. The two states' parabolas cross 0.15 eV up, which is the classical barrier to capture without light. Any error in HSE06's gap passes into these energies. Stiff modes rule the phonons' mean energy, and far softer ones the atoms' motion, so that Huang–Rhys factor can't be trusted. In our tests in GaN, this method's emission peaks were 0.15 to 0.9 eV too low.", "That near the valence-band top, and at so high a charge, (+2/+1) may not lie in the gap at all, given the error of the correction for the cell's size. That near the conduction-band bottom, and at so high a charge, (−1/−2) may not lie in the gap at all, given the error of the correction for the cell's size.", "These numbers aren't settled, and are only for information. With the Fermi level at the valence-band top, the formation energy came out at 1.65 eV at a charge of +3.", "With the Fermi level at the valence-band top, the formation energy is 2.42 eV at a charge of +4. By these runs that charge is never stable, and in a larger cell the defect may not keep it.", "The level (+2/+1) lies inside r²SCAN's own valence band, and would leave the gap if it moved with that edge to HSE06's. The level (0/−1) lies inside r²SCAN's own conduction band, and would leave the gap if it moved with that edge to HSE06's. The level (−1/−2) lies inside r²SCAN's own conduction band, and would leave the gap if it moved with that edge to HSE06's. The charge −1 is stable by only 0.01 eV, which is within this method's error, so it may not be stable at all. Only the nearest neighbours are listed, so longer bonds may be left out.", "The remaining notes are on the crystal's structure and ground state.", "Learned potentials relaxed some other structures of this formula and put them higher, and DFT didn't calculate them, so one may still be lower.", "Without spin–orbit coupling, a narrow gap in r²SCAN of a compound of Sb, Te, Hg or Tl can be too wide as well as too narrow."], "on_the_method": {"known_error": "This sort of defect wasn't checked systematically, but donors' levels deeper than 0.1 eV were 0.4 eV from measured ones on average, and anion vacancies' 0.6 eV; formation energies were 0.5 eV off for Schottky and Frenkel pairs, nearly all in halides, and a like calculation of neutral oxygen vacancies was 0.8 eV off."}}, "run_times": {"this_property": ["Our DFT code, r²SCAN single point (4 atoms, 96 k-points): 6 s on 4 vCPUs (AMD EPYC).", "Our DFT code, HSE06 single point with band energies (4 atoms, 245 k-points, bands at 2 k-points): 23 s on 16 vCPUs (AMD EPYC).", "Our DFT code, r²SCAN single point with band energies (4 atoms, 216 k-points, bands at 4 k-points): 6 s on 4 vCPUs (AMD EPYC).", "Our DFT code, r²SCAN DFPT Γ-point phonons, permittivity and Born charges with their ground state (4 atoms, 256 k-points, 864-point k-mesh for the density and further k-points of its own for the field's response): 69 s on 4 vCPUs (AMD EPYC).", "pydefect, finite-size charge corrections, 29 runs: 2 to 3 s each on 4 vCPUs, summing to 61 s.", "Its runs, timed or not, include those on the perfect crystal, and any on an element, but not those behind its hull of competing phases."]}}